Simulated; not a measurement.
{"formula": "Co2AuTe4", "space_group": "Fd-3m", "property": "orbital make-up of the electronic states", "method": {"name": "r²SCAN, with Löwdin's projections of the states", "program": "our DFT code", "known_error": "In our tests on 61 crystals, our DFT code and VASP agreed within 0.05 eV on a centre and 1 point on a share nine times in ten, but another choice of orbitals often changes a share by 10 to 60% of itself, and typically moves a centre by 0.1 eV, or by 0.3 for an early metal's d and 0.7 for a metal's p."}, "notes": ["Our DFT code projects the states on free atoms' orbitals, made orthogonal by Löwdin's method, and our own script averages over energy, so counts and shares are approximate.", "A shell's centre is the mean energy of the middle 80% of its filled states, over all its element's atoms, and its marks are the means around their 10% and 90% points. Its count includes its share of the bonds, so a formally empty shell has one too.", "Energies are from the Fermi level, and states are counted down to −12 eV, or −17 for Te 5s and Te 5p. A shell may have gaps between its marks, so its centre is a mean and needn't be a level. Weight in a distant band can pull a mark far out, and the centre too.", "Densities of states are of both spins, and are converged to about 5%, except beside narrow peaks and in dips. Those at the Fermi level are averaged over about 0.1 eV, so beside a steep edge they take in its tail.", "The rest of the states lies in shells that aren't named, such as most elements' outer s, or in no orbital, as between the atoms. Most metals' empty p shells aren't projected on, so their neighbours' counts and shares take in part of that weight.", "These states are calculated without spin–orbit coupling, which would split Au 5d and Te 5p."], "values": {"filled_shells": {"Co 3d": {"electrons_per_atom": 8.0, "centre_eV": -1.7, "lower_mark_eV": -3.5, "upper_mark_eV": -0.8}, "Au 5d": {"electrons_per_atom": 9.7, "centre_eV": -4.63, "lower_mark_eV": -5.9, "upper_mark_eV": -2.6}, "Te 5s": {"electrons_per_atom": 1.8, "centre_eV": -11.84, "lower_mark_eV": -13.3, "upper_mark_eV": -7.8}, "Te 5p": {"electrons_per_atom": 4.2, "centre_eV": -3.62, "lower_mark_eV": -6.2, "upper_mark_eV": -1.0}}, "states_at_the_fermi_level_per_eV_per_atom": 0.32, "mean_states_per_eV_per_atom_in_ranges_from_the_fermi_level": {"−1.5 to 0 eV": 1.16, "−0.3 to 0 eV": 0.44, "0 to 0.3 eV": 0.24, "0 to 1.5 eV": 0.47}, "shares_at_the_fermi_level_percent": {"Te 5p": 59, "Co 3d": 28, "Au 5d": 6, "Te 5s": 1, "the rest": 7}, "states_at_the_fermi_level_per_eV_per_atom_of_its_element": {"Co 3d": 0.31, "Au 5d": 0.12, "Te 5s": 0.005, "Te 5p": 0.33}}, "structure": {"origin_choice": 2, "cell": {"a": 10.913}, "sites": [["Co", "16c", 0, 0, 0], ["Au", "8b", 0.375, 0.375, 0.375], ["Te", "32e", 0.2336, 0.2336, 0.2336]], "relaxed_in": "r²SCAN", "starting_structure": "a calculated one from the Alexandria database"}, "ground_state": {"method": "r²SCAN", "program": "our DFT code", "energy_above_hull_meV_per_atom": 0, "magnetic_order": "none"}, "notes_on_the_results": {"notes": ["Within 1.5 eV of the Fermi level the density of states, per eV and atom and averaged over about 0.1 eV, is highest (3.19) at −1.30 eV. It stays above half of that from −1.43 to −0.93 eV. Within 1.5 eV of the Fermi level it is lowest (0.17) at +0.40 eV."]}, "run_times": {"this_property": ["Our DFT code, r²SCAN single point with density of states (14 atoms, 6×6×6 k-mesh, 11×11×11 k-mesh for the density of states): 19 s on 16 vCPUs (AMD EPYC)."]}}